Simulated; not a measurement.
{"formula": "Eu2GeI6", "space_group": "P-31m", "property": "magnetocrystalline anisotropy and orbital moments", "method": {"name": "r²SCAN with spin–orbit coupling, in the projected form, by second variation, and then self-consistently", "program": "dft", "known_error": "On insulators of Gd and Eu in our tests, the results that passed our checks missed the measured anisotropy by up to 0.4 meV for each such atom. r²SCAN has no unique form for spins that can tilt. On 60 random magnets with small cells, in the DFT code but with older PAW data and coarser k-meshes, the spin–orbit part in its multicollinear form, which we trust less, differed from the projected form's by a median of 21%, and had the other sign for 6."}, "notes": ["These values belong to the calculated collinear order, which may well not be the real one, and another order would have others.", "A half-filled f shell has next to no orbital moment, so its own anisotropy is small. In our tests on gadolinium and on compounds of it and of europium, the results that passed our checks missed the measured anisotropy by up to 0.4 meV for each such atom in insulators, in r²SCAN, and by up to 1.8 in metals, in PBEsol. Semilocal functionals put europium's filled f levels too high, so where they come near the Fermi level the miss can be larger. In our tests on its compounds they mostly came so near that no result passed them.", "The anisotropy is for 0 K, and includes the dipolar energy. We haven't tested the orbital moments against measurements.", "The remaining notes are on the crystal's structure and ground state.", "r²SCAN can make the volume of a compound of divalent Eu 5% too small.", "r²SCAN puts europium's filled 4f states too high, so the real gap may be much wider than r²SCAN's.", "With spin–orbit coupling a gap in r²SCAN+rVV10 is usually too narrow, so it needn't be nearer the real one than the gap without.", "r²SCAN+rVV10 can choose the wrong magnetic order, or give one to a crystal that really has none."], "caution": "Some of these results are doubtful; see the notes after them.", "structure": {"cell": {"a": 7.82, "c": 6.978}, "sites": [["Eu", "2c", "1/3", "2/3", 0], ["Ge", "1a", 0, 0, 0], ["I", "6k", 0.314, 0, 0.2554]], "relaxed_in": "r²SCAN+rVV10", "starting_structure": "a guess, made by putting other elements into another crystal's structure, and relaxing or resizing it with learned potentials"}, "values": {"anisotropy_constant_MJ_per_m3": 0.087, "anisotropy_energy_meV_per_magnetic_atom": 0.1, "easy_axis": "c", "direction_is_clear_of_the_known_error": false, "spin_magnetisation_T": 0.44, "orbital_moments_μB": {"spins along c": {"Eu": -0.011, "I": 0.003}, "spins along [1 −1 0]": {"Eu": -0.01, "I": 0.003}}}, "ground_state": {"method": "r²SCAN+rVV10", "program": "dft", "energy_above_hull_meV_per_atom": 18, "magnetic_order": "ferromagnetic", "kind_of_order_is_decided_in_this_method": false}, "notes_on_the_results": {"notes": ["Spin–orbit coupling is added to the collinear state by second variation, and then self-consistently. In r²SCAN the spin moments within atomic spheres are Eu 6.93 μB. Without spin–orbit coupling, and on a rough k-mesh, the gap is about 1.2 eV. With the coupling, the narrowest in the self-consistent runs is 0.86 eV.", "The easy axis comes out as c. Spins at right angles to it, along [1 −1 0], cost 0.100 meV per magnetic atom more, so K = 0.087 MJ/m³, to within about 0.005 from the k-points and their smearing. K is less than semilocal functionals can miss by for half-filled f shells, so which direction is easier isn't settled.", "In meV per magnetic atom, the energy along [1 −1 0] less that along c is made of +0.148 from spin–orbit coupling in second variation, +0.003 from making it self-consistent and −0.051 from the dipolar fields between the atoms (without a sample's shape). Half the change in each element's spin–orbit energy is Eu +0.111, Ge −0.006, I +0.044. That splits what two elements cause together equally between them, and would add up to the first part if second order were exact.", "Orbital moments are means over a site's atoms, projected on orthogonalised (Löwdin) atomic orbitals, in second variation, and positive where parallel to the atom's spin.", "The anisotropy field 2|K|/M would be 0.49 T and the hardness 0.75, but no field, magnetic hardness or energy product is given as a value, since K's sign isn't settled.", "The dipolar part is summed over the spin density of the run without spin–orbit coupling. It leaves out each atom's field on itself, taking an atom to be all the points that lie nearest to it.", "In its projected form, r²SCAN sees the spin density only along the direction that is being tested, so a tilt of the spins away from that direction has no exchange field.", "The finest k-mesh has 288 points, with a smearing of 0.05 eV. The directions are compared by their free energies at that smearing. The PAW data and the cutoff, of 429 eV, are the defaults of the DFT code.", "The remaining notes are on the crystal's structure and ground state.", "The magnetic order is undecided, since the lowest states are too close to rank with confidence."]}, "run_times": {"this_property": ["r²SCAN single point (9 atoms, 36 k-points, spin-polarised): 7 s on 16 vCPUs (Intel Xeon).", "NumPy and SciPy, dipolar sum over the spin density: 4 s on 16 vCPUs (Intel Xeon).", "r²SCAN single point with force-theorem magnetic anisotropy, continued from the converged state (9 atoms, 36 k-points, 288-point k-mesh for the non-self-consistent bands, spin-polarised): 29 s on 16 vCPUs (Intel Xeon).", "r²SCAN+SOC single point, 2 runs (9 atoms, 288 k-points, non-collinear): 34 to 66 s each on 16 vCPUs (Intel Xeon).", "Together these used 37 vCPU-minutes."]}}